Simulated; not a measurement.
{"material": "amorphous C₄₂B₃₃H₂₅ at 2.004 g/cm³", "nominal_atomic_percent": {"B": 33.0, "C": 42.0, "H": 25.0}, "how_its_cells_were_made": "Learned potentials (NEPs) cooled 6 melts of about 121 atoms (starting temperature 3400 to 4000 K) at 7.5 to 560 K/ps, at the stated density. Of several coolings of each, the amorphous one of lowest energy was annealed by the learned potential PET-MAD. The amorphous ones were 6 from NEP89. VASP, in r²SCAN+rVV10 without spin, then relaxed each glass's atoms at 0 K. Springs hindered gas molecules from forming while it was hot. The density is an input. So fast a quench leaves far more dangling bonds than a real film has, and the composition may really crystallise or unmix.", "cell": "Number 1 of 6. One cell's values scatter about the glass's.", "atoms_in_the_cell": {"B": 40, "C": 51, "H": 30}, "structure": {"method": "A learned potential's quench, last relaxed in r²SCAN+rVV10 by our DFT code.", "cubic_cell_side_angstrom": 9.622, "positions_angstrom": {"B": [[6.22, 2.08, 2.96], [0.69, 3.74, 5.7], [7.64, 7.46, 1.03], [2.75, 4.37, 8.56], [7.37, 3.03, 7.27], [2.65, 0.33, 4.22], [6.75, 6.24, 6.88], [2.87, 0.41, 6.31], [7.71, 0.34, 7.58], [5.73, 6.77, 2.68], [8.6, 0.69, 2.93], [0.1, 0.15, 6.02], [5.15, 9.5, 8.19], [9.52, 4.72, 8.09], [9.42, 5.04, 6.45], [7.98, 5.59, 5.79], [6.44, 2.56, 8.71], [7.1, 4.19, 8.69], [9.43, 4.77, 4.55], [7.29, 0.66, 5.09], [9.07, 8.07, 8.55], [3.5, 1.77, 1.83], [5.96, 1.94, 7.11], [3.01, 4.15, 4.58], [8.22, 5.86, 2.78], [2.97, 4.84, 6.73], [9.41, 5.77, 9.51], [4.76, 2.45, 8.21], [1.89, 8.15, 8.08], [5.31, 3.83, 9.25], [0.8, 6.08, 7.51], [0.79, 8.94, 4.72], [7.87, 4.73, 7.23], [7.07, 6.59, 4.82], [5.44, 8.41, 3.47], [6.7, 9.31, 2.73], [7.6, 0.38, 0.33], [5.46, 8.27, 0.82], [2.74, 4.15, 2.16], [0.42, 0.73, 8.54]], "C": [[8.68, 7.07, 9.59], [4.47, 3.64, 4.52], [4.08, 3.2, 2.1], [0.13, 2.16, 7.98], [5.29, 3.55, 1.19], [7.22, 1.0, 3.58], [1.6, 0.29, 1.71], [7.9, 5.2, 4.19], [4.53, 4.82, 6.83], [3.02, 6.95, 8.38], [6.19, 9.34, 5.74], [5.29, 4.08, 5.71], [8.6, 2.14, 7.07], [5.66, 6.78, 4.2], [8.66, 9.6, 8.77], [2.97, 0.63, 7.9], [9.54, 9.08, 3.37], [5.19, 6.13, 7.26], [4.51, 7.02, 8.09], [0.55, 5.2, 1.15], [1.64, 4.28, 1.04], [5.04, 9.08, 4.85], [6.86, 1.76, 0.36], [5.29, 8.08, 8.85], [6.27, 2.99, 6.05], [1.9, 9.62, 8.73], [2.23, 3.75, 5.86], [8.45, 0.96, 6.22], [6.17, 0.36, 7.15], [0.56, 3.37, 8.51], [4.7, 7.82, 2.09], [2.29, 5.71, 7.82], [0.26, 8.13, 5.92], [3.72, 9.46, 5.16], [1.49, 0.67, 5.47], [6.25, 2.36, 1.44], [0.15, 5.66, 2.42], [4.04, 1.1, 8.73], [0.85, 8.73, 2.21], [9.58, 3.15, 4.5], [6.97, 8.89, 1.22], [7.04, 6.33, 1.93], [0.59, 7.67, 7.37], [2.46, 1.05, 2.79], [2.38, 4.99, 3.45], [4.93, 2.96, 3.44], [0.97, 5.55, 3.61], [3.7, 0.83, 0.56], [2.5, 9.53, 0.55], [4.13, 3.89, 8.09], [1.71, 3.45, 9.44]], "H": [[2.66, 2.8, 6.2], [7.19, 4.4, 3.97], [2.2, 2.5, 0.01], [8.83, 8.25, 3.5], [3.65, 7.53, 2.12], [4.73, 6.64, 4.76], [9.02, 7.56, 5.62], [2.83, 8.51, 0.71], [6.78, 8.41, 5.79], [6.91, 5.55, 1.16], [1.58, 7.96, 2.49], [6.01, 4.95, 8.93], [5.85, 4.88, 5.24], [1.23, 1.69, 5.18], [3.13, 5.79, 3.25], [0.89, 1.03, 1.33], [8.88, 1.34, 1.96], [1.83, 1.9, 3.12], [6.33, 7.88, 8.57], [0.97, 6.52, 4.15], [2.96, 6.9, 9.49], [7.75, 7.53, 4.56], [0.26, 8.3, 1.39], [8.58, 2.77, 4.54], [6.77, 2.7, 5.13], [5.72, 4.42, 1.69], [4.56, 0.3, 1.03], [0.5, 2.73, 3.65], [7.76, 4.18, 0.06], [7.4, 7.06, 7.47]]}}, "density": {"method": "It's an input.", "g_per_cm3": 2.0}, "pressure": {"method": "The static pressure at that density, in r²SCAN+rVV10 by our DFT code.", "known_error": "It was within 1.5 GPa of VASP's in 19 films. It depends on the quench, and isn't a prediction of a deposited film's stress.", "gpa": 1.6}, "thermal_conductivity": {"method": "Calculated by the harmonic theory of Allen and Feldman, in r²SCAN+rVV10 without spin, by our plane-wave PAW DFT code. That relaxed the cell's atoms again at its volume, to 0.003 eV/Å, and found its force constants by perturbation theory, at 500 eV and the k-point (¼, ¼, ¼). They were interpolated to 4×4×4 wavevectors. The long-ranged forces of the Born charges are left out in this cell, where the filled and empty levels at that k-point, which may be a defect's, lie within 0.5 eV, and the levels there are smeared by 0.05 eV. A mode's diffusivity sums its couplings to the others by the heat flux, and we gave that sum's delta function a Gaussian's standard deviation of 2.3 meV, which is four spacings of the lower half of the modes. The modes have Bose–Einstein statistics, and the structure is frozen at every temperature. Anharmonicity, the long free paths of sound waves, any electrons' heat and a film's interfaces are left out.", "known_error": "It failed its check, and can read far too low. For 17 films of silicon nitride, silicon and carbon at room temperature, it gave a median 0.7 of the measured value, and 0.4 to 1.0 for eight in ten. It told them apart no better than one constant does. Hydrogenated silicon came out at a third of the measured value, and a bulk diamond-like carbon at under a tenth. Three carbon films read 0.8 to 1.5 at room temperature, and 0.4 to 0.9 at 100 K.", "cautions": ["Some of these results are doubtful; see the notes after them."], "at_300_k_w_per_m_k": 1.34, "along_x_y_and_z_at_300_k_w_per_m_k": [1.44, 1.05, 1.53], "by_temperature_w_per_m_k": {"100 K": 0.41, "150 K": 0.694, "200 K": 0.95, "250 K": 1.17, "300 K": 1.34, "400 K": 1.6, "500 K": 1.76, "600 K": 1.87}, "notes_on_the_results": {"cautions": ["In this cell, halving or doubling the Gaussian changes the value at 100 K by 21%."]}}, "run_times": ["r²SCAN+rVV10 relaxation, perturbation theory and Allen–Feldman sums in our DFT code (121 atoms): 425 s on 16 vCPUs (AMD EPYC)."]}